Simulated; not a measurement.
{"material": "amorphous SiO₂/largely crystalline HfO₂ with an oxide layer of 75% Ce and 25% Tc", "family": "dipole layers between amorphous silica and largely crystalline hafnia", "design": {"dopant": "Ce", "codopant": "Tc", "share": 25}, "added_cations_1e14_per_cm2": {"Ce": 5.44, "Tc": 1.81}, "method": "Learned potentials made this structure. NEP89 quenched the two films, and PET-MAD relaxed them, and then, with every mass set to 25 u, melted the middle of the stack at 5000 K, held it at 3200 K for 4.5 ps, cooled it to 1400 K in 9 ps and then to 100 K, and relaxed it. r²SCAN at 500 eV (PAW, Γ point, dipole correction) then relaxed it for up to 12 steps, towards 0.12 eV/Å. Atoms tagged 0 stayed where the potentials put them, and those tagged 2 moved as one body. The undoped stacks' and crystalline oxides' values were calculated beforehand in the DFT code, with the same PAW files. A threshold shift is the vacuum step of a blank, which is the same stack with a layer of HfO₂, less this stack's. In trials with Tc alone, no chain of bonds joined the silica to the hafnia in 8 of 11 cells. The shift of such a cell is that of two separate faces with the oxide between them, and not of a bonded gate stack.", "check_against_measurements": "This method missed its check: for six elements, differences between mean shifts were 0.32 V off, where 0.25 was allowed and predicting no change gives 0.44. That supports a large change's direction, and not its size. The other quantities are unchecked. No measured shift was compared for Ce. No measured shift was compared for Tc.", "limits": "There is no silicon channel, gate metal or fixed charge, and the layer was put at the interface by hand. The potentials have no explicit long-range electrostatics. PET-MAD's energies favour large dipoles more than r²SCAN's do, so it probably exaggerates differences between layers. The slab's free faces can set its gap. The melt's height is fixed by an assumed volume for each oxide, which the added thickness mostly repeats.", "note": "This is one small glass. Its step scatters from glass to glass by 0.6 to 1.2 V, depending on the layer, so only the mean of many is a prediction. A state's shares are as the DFT code divides it among the atoms, and another division would give other shares.", "zero_of_the_shifts": "The blank only adds HfO₂ to HfO₂, which should shift nothing, yet its vacuum step lies 0.26 ± 0.05 V from that of the stack with no layer, for an unknown cause. So the zero of these shifts is unsure by about that much, and those from the blank were mostly more negative than the measured ones.", "threshold_shift_of_all_cells_V": {"mean": -0.52, "standard_error": 0.061, "cells": 114, "mean_from_the_stack_with_no_layer": -0.253}, "r2SCAN": {"vacuum_step_hafnia_less_silica_eV": -1.515, "slab_gap_eV": 1.12, "highest_filled_state_shares": {"Si": 0.02, "O": 0.91, "Hf": 0.0, "Tc": 0.0, "Ce": 0.07}, "lowest_empty_state_shares": {"Si": 0.0, "O": 0.04, "Hf": 0.0, "Tc": 0.01, "Ce": 0.95}, "threshold_shift_V": -0.507, "largest_force_left_eV_per_angstrom": 0.894, "dopants": {"Ce": {"effective_coordination_number": 4.28, "oxygen_bond_angstrom": 2.19, "share_of_its_oxygens_on_Si": 0.58, "share_of_its_oxygens_on_Hf": 0.25}, "Tc": {"effective_coordination_number": 4.14, "oxygen_bond_angstrom": 1.747, "share_of_its_oxygens_on_Si": 0.0, "share_of_its_oxygens_on_Hf": 0.33}}, "Si_O_Si_bridges": 41, "oxygens_on_one_Si": 14, "O_O_bonds": 0}, "structure_from_the_learned_potentials": {"cell_angstrom": [10.5, 10.5, 30.0], "elements": "Si O O Si O O Si O O O O O O O O O O O Si Si O Si O O O O Si Si O O Si O O Si Si O Si O Si Si O O O O Si Si O O O O O O O Si Si O O O Si Si Si O O Si O O O Si O O O Si O Hf Hf O Hf O O O Hf O O Hf O O O O O O Hf Hf Hf O O O O Hf O Hf Hf O O Hf Hf O O Hf O Hf Hf O Hf O Hf O Hf O O O O O Hf O O Hf O O O Hf O O O O O O O O O O O Hf O Hf O Tc O Ce O O O O O O O Ce O Ce O O O O Ce Ce O O O Ce O Tc O", "tags": "110110010111001001101111011001000100010100000111100100100011011010001010111222122112212221121211222211121221122221121111221122121121211221221112111111111111111111111111111", "positions_angstrom": [[5.205, 9.658, 10.954], [3.286, 6.577, 9.8], [6.627, 9.704, 5.33], [0.193, 7.301, 11.757], [9.437, 6.179, 11.589], [6.718, 4.893, 7.524], [4.509, 2.993, 8.237], [5.866, 2.968, 9.135], [7.6, 8.615, 7.622], [2.798, 1.761, 11.138], [4.928, 3.944, 13.913], [7.087, 0.18, 15.887], [5.556, 5.339, 5.186], [1.045, 4.351, 5.847], [4.114, 9.723, 9.742], [8.348, 3.036, 8.187], [1.243, 9.675, 5.461], [7.546, 4.706, 10.11], [2.678, 5.761, 11.085], [0.204, 8.68, 6.237], [4.315, 8.985, 12.148], [6.249, 10.255, 14.528], [0.322, 2.43, 10.672], [0.415, 8.095, 10.367], [4.457, 6.346, 7.306], [4.992, 9.334, 15.063], [4.922, 5.437, 13.261], [7.862, 9.688, 6.407], [9.864, 2.401, 6.15], [10.004, 4.841, 9.446], [4.021, 10.445, 8.346], [7.293, 3.114, 5.739], [2.915, 6.08, 5.213], [0.647, 3.7, 9.702], [3.371, 5.82, 8.369], [4.822, 3.277, 6.657], [7.117, 3.914, 8.767], [8.963, 9.617, 9.625], [1.555, 5.878, 6.103], [8.833, 5.699, 10.133], [3.652, 4.265, 8.786], [3.831, 10.454, 5.226], [1.917, 5.953, 7.684], [3.85, 1.557, 8.436], [6.113, 4.17, 6.185], [1.3, 1.119, 11.001], [6.511, 8.848, 10.274], [1.996, 6.239, 16.116], [6.979, 9.397, 13.36], [1.891, 1.73, 6.079], [5.171, 9.845, 7.365], [1.114, 0.1, 12.262], [8.015, 0.734, 6.895], [0.844, 2.901, 6.584], [4.039, 9.335, 16.398], [9.223, 9.119, 5.729], [2.683, 10.059, 7.511], [0.941, 3.118, 8.197], [0.064, 9.353, 9.389], [7.765, 8.575, 9.249], [2.395, 0.167, 6.024], [6.377, 6.113, 12.914], [2.553, 9.186, 15.744], [8.362, 2.306, 6.716], [0.968, 0.142, 9.713], [4.749, 7.971, 5.307], [0.517, 7.113, 5.846], [4.431, 6.442, 5.692], [8.314, 7.056, 9.452], [0.293, 8.938, 7.844], [1.773, 4.542, 10.528], [5.069, 9.499, 5.766], [0.081, 9.151, 16.039], [6.559, 2.182, 20.679], [9.1, 0.524, 19.437], [3.776, 9.174, 22.994], [4.893, 7.425, 23.283], [6.258, 0.422, 24.755], [10.103, 8.088, 13.019], [3.774, 5.679, 22.994], [4.891, 0.424, 23.28], [10.419, 5.678, 19.264], [8.113, 9.17, 19.242], [7.557, 9.168, 24.384], [3.776, 2.176, 22.992], [2.435, 0.382, 20.877], [9.026, 5.671, 22.995], [6.302, 2.168, 22.797], [8.701, 0.418, 24.806], [10.401, 7.445, 21.167], [9.111, 7.37, 19.535], [2.308, 9.172, 24.388], [1.343, 5.76, 20.653], [3.452, 3.926, 24.807], [8.659, 5.719, 14.99], [5.155, 3.858, 21.055], [8.701, 3.917, 24.804], [4.89, 3.927, 23.28], [8.706, 7.42, 24.812], [7.553, 2.167, 24.381], [3.926, 0.381, 19.396], [6.931, 3.562, 16.286], [5.77, 1.265, 14.153], [2.305, 2.174, 24.383], [3.982, 7.514, 19.502], [1.009, 3.925, 24.756], [9.027, 9.168, 22.994], [1.32, 9.162, 20.671], [7.883, 5.655, 19.105], [10.145, 7.42, 23.286], [10.141, 3.919, 23.281], [1.056, 9.163, 22.803], [7.556, 5.669, 24.384], [10.404, 0.32, 21.043], [6.641, 9.178, 20.722], [3.457, 7.427, 24.814], [1.361, 2.19, 20.633], [2.678, 9.155, 19.026], [5.302, 2.14, 19.023], [5.146, 0.511, 21.109], [6.304, 9.166, 22.799], [6.264, 7.42, 24.757], [3.99, 3.773, 19.278], [9.162, 0.425, 17.336], [6.259, 3.923, 24.755], [2.305, 5.675, 24.386], [2.775, 2.099, 19.121], [1.052, 2.168, 22.799], [5.245, 9.179, 19.319], [9.173, 3.914, 19.52], [6.303, 5.67, 22.798], [8.198, 8.508, 15.46], [1.054, 5.668, 22.801], [10.451, 3.923, 21.16], [10.451, 2.208, 19.23], [3.451, 0.426, 24.805], [9.025, 2.167, 22.991], [7.665, 7.364, 20.967], [1.014, 7.419, 24.762], [1.01, 0.424, 24.756], [7.686, 0.467, 20.941], [6.496, 5.649, 20.66], [5.19, 7.378, 21.168], [10.141, 0.419, 23.281], [4.22, 6.438, 14.339], [9.086, 10.006, 15.838], [9.135, 4.26, 17.326], [2.596, 9.501, 13.396], [7.695, 3.939, 20.951], [1.691, 6.682, 12.034], [9.281, 6.976, 17.296], [7.959, 2.203, 19.136], [4.292, 0.199, 17.251], [0.143, 8.794, 19.002], [4.137, 7.889, 17.237], [5.737, 2.159, 16.455], [5.026, 5.686, 19.18], [4.1, 5.753, 16.322], [6.65, 6.116, 16.752], [3.939, 5.224, 11.944], [2.495, 6.226, 18.791], [2.499, 7.469, 20.99], [7.941, 7.489, 13.389], [4.458, 2.106, 12.481], [4.122, 3.822, 17.209], [9.375, 0.45, 14.493], [2.447, 4.055, 20.616], [1.396, 7.723, 17.321], [3.252, 0.859, 13.717], [8.298, 5.638, 16.671], [5.592, 0.681, 11.364]]}, "structure_after_r2SCAN": {"cell_angstrom": [10.5, 10.5, 30.0], "elements": "Si O O Si O O Si O O O O O O O O O O O Si Si O Si O O O O Si Si O O Si O O Si Si O Si O Si Si O O O O Si Si O O O O O O O Si Si O O O Si Si Si O O Si O O O Si O O O Si O Hf Hf O Hf O O O Hf O O Hf O O O O O O Hf Hf Hf O O O O Hf O Hf Hf O O Hf Hf O O Hf O Hf Hf O Hf O Hf O Hf O O O O O Hf O O Hf O O O Hf O O O O O O O O O O O Hf O Hf O Tc O Ce O O O O O O O Ce O Ce O O O O Ce Ce O O O Ce O Tc O", "tags": "110110010111001001101111011001000100010100000111100100100011011010001010111222122112212221121211222211121221122221121111221122121121211221221112111111111111111111111111111", "positions_angstrom": [[5.274, 9.528, 10.907], [3.297, 6.618, 9.778], [6.627, 9.704, 5.33], [0.194, 7.306, 11.719], [9.489, 6.165, 11.561], [6.718, 4.893, 7.524], [4.509, 2.993, 8.237], [5.864, 2.97, 9.138], [7.6, 8.615, 7.622], [2.933, 1.68, 11.083], [5.689, 3.839, 12.997], [7.846, 0.366, 15.722], [5.556, 5.339, 5.186], [1.045, 4.351, 5.847], [4.144, 9.718, 9.746], [8.348, 3.036, 8.187], [1.243, 9.675, 5.461], [7.57, 4.685, 10.108], [2.701, 5.834, 11.079], [0.204, 8.68, 6.237], [4.46, 8.86, 12.136], [6.812, 10.334, 14.533], [0.446, 2.444, 10.709], [0.466, 8.113, 10.354], [4.457, 6.346, 7.306], [5.958, 9.035, 15.111], [5.399, 5.412, 12.779], [7.862, 9.688, 6.407], [9.864, 2.401, 6.15], [10.035, 4.809, 9.464], [4.021, 10.445, 8.346], [7.293, 3.114, 5.739], [2.915, 6.08, 5.213], [0.707, 3.706, 9.71], [3.371, 5.82, 8.369], [4.822, 3.277, 6.657], [7.117, 3.914, 8.767], [8.979, 9.586, 9.634], [1.555, 5.878, 6.103], [8.857, 5.672, 10.127], [3.652, 4.265, 8.786], [3.831, 10.454, 5.226], [1.917, 5.953, 7.684], [3.85, 1.557, 8.436], [6.113, 4.17, 6.185], [1.41, 1.112, 10.965], [6.543, 8.72, 10.22], [2.868, 5.944, 15.826], [7.527, 9.652, 13.243], [1.891, 1.73, 6.079], [5.171, 9.845, 7.365], [1.249, 0.071, 12.211], [8.015, 0.734, 6.895], [0.844, 2.901, 6.584], [4.787, 9.046, 16.237], [9.223, 9.119, 5.729], [2.683, 10.059, 7.511], [0.941, 3.118, 8.197], [0.08, 9.363, 9.381], [7.811, 8.52, 9.222], [2.395, 0.167, 6.024], [6.658, 6.273, 12.143], [3.334, 8.906, 15.537], [8.362, 2.306, 6.716], [0.977, 0.162, 9.684], [4.749, 7.971, 5.307], [0.517, 7.113, 5.846], [4.431, 6.442, 5.692], [8.403, 7.018, 9.393], [0.293, 8.938, 7.844], [1.816, 4.591, 10.541], [5.069, 9.499, 5.766], [0.902, 8.908, 15.263], [7.153, 1.956, 20.318], [9.686, 0.331, 19.042], [4.395, 8.917, 22.622], [5.512, 7.168, 22.911], [6.877, 0.166, 24.384], [10.059, 8.086, 12.962], [4.393, 5.422, 22.623], [5.51, 0.167, 22.908], [11.086, 5.38, 18.836], [8.83, 8.939, 18.878], [8.176, 8.911, 24.012], [4.395, 1.92, 22.621], [3.009, 0.119, 20.546], [9.645, 5.414, 22.623], [6.921, 1.912, 22.425], [9.32, 0.161, 24.434], [11.002, 7.174, 20.767], [9.77, 7.086, 19.077], [2.927, 8.916, 24.016], [1.942, 5.45, 20.315], [4.071, 3.669, 24.435], [9.078, 5.507, 14.558], [5.758, 3.662, 20.693], [9.32, 3.66, 24.433], [5.51, 3.67, 22.909], [9.325, 7.163, 24.44], [8.172, 1.911, 24.01], [4.521, 0.142, 19.116], [7.25, 4.007, 16.178], [5.95, 1.215, 14.392], [2.924, 1.918, 24.011], [4.612, 7.236, 19.211], [1.628, 3.668, 24.385], [9.646, 8.911, 22.622], [1.926, 8.863, 20.286], [8.527, 5.402, 18.67], [10.764, 7.163, 22.914], [10.76, 3.663, 22.91], [1.675, 8.906, 22.432], [8.175, 5.412, 24.012], [10.994, 0.031, 20.61], [7.336, 8.922, 20.37], [4.076, 7.17, 24.442], [1.944, 1.916, 20.288], [3.353, 8.887, 18.747], [5.861, 1.943, 18.735], [5.76, 0.302, 20.769], [6.923, 8.909, 22.428], [6.883, 7.163, 24.385], [4.474, 3.653, 19.02], [10.183, 0.071, 17.012], [6.878, 3.666, 24.383], [2.924, 5.418, 24.015], [3.373, 1.891, 18.82], [1.671, 1.911, 22.427], [5.899, 8.923, 19.056], [9.799, 3.684, 19.052], [6.922, 5.413, 22.427], [8.79, 8.553, 15.329], [1.673, 5.412, 22.429], [11.027, 3.685, 20.766], [11.019, 1.975, 18.866], [4.07, 0.169, 24.434], [9.644, 1.91, 22.619], [8.317, 7.101, 20.542], [1.633, 7.162, 24.39], [1.629, 0.168, 24.384], [8.298, 0.27, 20.542], [7.169, 5.396, 20.278], [5.831, 7.07, 20.81], [10.76, 0.162, 22.91], [5.262, 6.143, 14.228], [9.94, 9.844, 15.441], [9.709, 4.006, 16.864], [2.649, 9.386, 13.354], [8.328, 3.664, 20.507], [1.698, 6.729, 12.044], [9.958, 6.652, 16.854], [8.462, 1.947, 18.582], [4.969, -0.058, 17.057], [0.902, 8.325, 18.531], [4.796, 7.588, 17.06], [6.546, 2.025, 16.592], [5.801, 5.443, 18.735], [5.201, 5.468, 16.22], [7.386, 6.482, 16.362], [3.969, 5.429, 11.967], [3.315, 5.598, 18.619], [3.09, 7.185, 20.619], [7.907, 7.549, 13.321], [4.649, 1.91, 12.457], [4.833, 3.506, 16.936], [10.04, 0.488, 14.25], [3.03, 3.73, 20.458], [2.101, 7.307, 16.884], [3.419, 0.674, 13.714], [8.809, 5.411, 16.247], [5.764, 0.519, 11.334]]}, "run_times": ["melt and quench of 2 cells with the learned potential PET-MAD, 64 runs (171 atoms): 2,659 to 7,281 s each on 4 vCPUs (AMD EPYC, Intel Xeon).", "r²SCAN relaxation, 127 runs (171 atoms): 703 to 15,956 s each on 16 vCPUs (AMD EPYC, Intel Xeon).", "HSE06 single point, 4 runs (171 atoms): 905 to 3,491 s each on 16 vCPUs (AMD EPYC, Intel Xeon).", "r²SCAN relaxation, with no result as it passed its time limit: 21,604 s on 16 vCPUs (AMD EPYC)."]}